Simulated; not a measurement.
{"formula": "K3Ag3ZnF8", "space_group": "R-3m", "property": "orbital make-up of the electronic states", "method": {"name": "r²SCAN, with Löwdin's projections of the states", "program": "our DFT code", "known_error": "In our tests on 61 crystals, our DFT code and VASP agreed within 0.05 eV on a centre and 1 point on a share nine times in ten, but another choice of orbitals often changes a share by 10 to 60% of itself, and typically moves a centre by 0.1 eV, or by 0.3 for an early metal's d and 0.7 for a metal's p."}, "notes": ["Our DFT code projects the states on free atoms' orbitals, made orthogonal by Löwdin's method, and our own script averages over energy, so counts and shares are approximate.", "A shell's centre is the mean energy of the middle 80% of its filled states, over all its element's atoms, and its marks are the means around their 10% and 90% points. Its count includes its share of the bonds, so a formally empty shell has one too.", "What a shell has below the lowest energy that is counted, as in the 2s bands of N, O and F, is left out, so its count can be short.", "In our tests against measurement (in arXiv:1505.05245 and arXiv:2007.11150), r²SCAN put the d states of Zn and Cd 1.6 to 3.2 eV too high.", "Energies are from the valence-band top, and states are counted down to −12 eV, or −17 for K 3p and Zn 3d. A shell may have gaps between its marks, so its centre is a mean and needn't be a level. Weight in a distant band can pull a mark far out, and the centre too.", "The shares of the highest filled and the lowest empty state are means over any states that are degenerate with them. Those within 0.3 eV can differ, since a flatter band nearby can outweigh that state.", "The remaining notes are on the crystal's structure and ground state.", "r²SCAN puts Cu's and Ag's filled d levels too high, so such a compound's gap is typically 1 to 2 eV too narrow, and can close."], "caution": "Some of these results are doubtful; see the notes after them.", "structure": {"cell": {"a": 7.011, "c": 17.941}, "sites": [["K", "9d", 0.5, 0, 0.5], ["Ag", "9e", 0.5, 0, 0], ["Zn", "3a", 0, 0, 0], ["F", "6c", 0, 0, 0.2552], ["F", "18h", 0.139, 0.861, 0.065]], "relaxed_in": "r²SCAN", "starting_structure": "a calculated one from the Alexandria database"}, "values": {"filled_shells": {"K 3p": {"electrons_per_atom": 6.0, "centre_eV": -11.85, "lower_mark_eV": -12.1, "upper_mark_eV": -11.7}, "Ag 4d": {"electrons_per_atom": 10.0, "centre_eV": -0.82, "lower_mark_eV": -2.6, "upper_mark_eV": -0.1}, "Zn 3d": {"electrons_per_atom": 10.0, "centre_eV": -3.94, "lower_mark_eV": -5.0, "upper_mark_eV": -1.7}, "F 2p": {"electrons_per_atom": 5.8, "centre_eV": -3.3, "lower_mark_eV": -4.6, "upper_mark_eV": -1.5}}, "shares_within_0.3_eV_of_the_valence_band_top_percent": {"Ag 4d": 77, "F 2p": 22, "the rest": 1}, "shares_within_0.3_eV_of_the_conduction_band_bottom_percent": {"F 2p": 7, "Ag 4d": 1, "the rest": 92}, "shares_of_the_highest_filled_state_percent": {"Ag 4d": 76, "F 2p": 24}, "shares_of_the_lowest_empty_state_percent": {"F 2p": 5, "Ag 4d": 1, "the rest": 94}}, "ground_state": {"method": "r²SCAN", "program": "our DFT code", "energy_above_hull_meV_per_atom": 63, "magnetic_order": "none"}, "notes_on_the_results": {"notes": ["The highest energy at which K 3p holds most of the states is −11.61 eV, and the next band begins 6.45 eV above that.", "The rest of the states lies in shells that aren't named, such as most elements' outer s, or in no orbital, as between the atoms. At the conduction-band bottom it is so large that the named shells are a poor description. Most metals' empty p shells aren't projected on, so their neighbours' counts and shares take in part of that weight.", "The remaining notes are on the crystal's structure and ground state.", "The crystal's relaxation began in space group C2/m with 15 atoms in the primitive cell, and ended within 0.03 Å of the higher symmetry of space group R-3m."]}, "run_times": {"this_property": ["Our DFT code, r²SCAN single point with density of states (15 atoms, 5×5×5 k-mesh, 10×10×10 k-mesh for the density of states): 32 s on 16 vCPUs (Intel Xeon)."]}}